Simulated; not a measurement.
{"formula": "La2ScAg3", "space_group": "P4/mmm", "property": "electric field gradients and quadrupole couplings", "method": {"name": "r²SCAN", "program": "dft", "known_error": "In our tests on 74 crystals, 83 quadrupole couplings of various elements lay typically 10% from the measured ones, and within 25% four times in five, though small ones can be far off."}, "notes": ["The gradients are for atoms at rest. Vzz is the tensor's principal value of largest size. A coupling is the size of eQVzz/h, for the isotope's tabulated quadrupole moment Q (Stone, IAEA, INDC(NDS)-0833, 2021). A site's number counts its element's sites in the structure's order."], "caution": "Some of these results are doubtful; see the notes after them.", "structure": {"cell": {"a": 3.606, "c": 11.446}, "sites": [["La", "2g", 0, 0, 0.3201], ["Sc", "1a", 0, 0, 0], ["Ag", "1d", 0.5, 0.5, 0.5], ["Ag", "2h", 0.5, 0.5, 0.1315]], "relaxed_in": "r²SCAN", "starting_structure": "a calculated one from the Alexandria database"}, "values": {"sites": {"La": {"Vzz_1e21_V_per_m2": -9.19, "asymmetry": 0.0, "isotope": "139La", "quadrupole_coupling_size_MHz": 45.8, "highest_NQR_line_MHz": 9.81}, "Sc": {"Vzz_1e21_V_per_m2": 1.76, "asymmetry": 0.0, "Vzz_axis": "along c", "isotope": "45Sc", "quadrupole_coupling_size_MHz": 9.34, "highest_NQR_line_MHz": 2.0}, "Ag1": {"Vzz_1e21_V_per_m2": 0.11, "asymmetry": 0.0}, "Ag2": {"Vzz_1e21_V_per_m2": -1.84, "asymmetry": 0.0}}}, "ground_state": {"method": "r²SCAN", "program": "dft", "energy_above_hull_meV_per_atom": 31, "magnetic_order": "none"}, "notes_on_the_results": {"notes": ["At La, Ag1 and Ag2, a coarser mesh of k-points may change the gradient by up to a quarter, or by 0.04 × 10²¹ V/m² where it is small."]}, "run_times": {"this_property": ["r²SCAN single point with electric field gradients (6 atoms, 2,560 k-points): 12 s on 16 vCPUs (AMD EPYC).", "r²SCAN single point with electric field gradients (6 atoms, 1,296 k-points): 25 s on 4 vCPUs (AMD EPYC).", "Together these used 4.9 vCPU-minutes."]}}